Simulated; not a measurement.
{"formula": "PbBi2S4", "space_group": "Pnma", "property": "stiffness", "units": {"bulk modulus": "GPa", "isotropic shear modulus": "GPa", "isotropic Young's modulus": "GPa", "elastic constant C₁₁": "GPa", "elastic constant C₁₂": "GPa", "elastic constant C₁₃": "GPa", "elastic constant C₃₃": "GPa", "elastic constant C₄₄": "GPa", "elastic constant C₆₆": "GPa"}, "notes": ["The starting structure is a measured one from the Crystallography Open Database, with 28 atoms in the primitive cell.", "A method without structure_from relaxed the crystal itself. Its time sums all of its runs on this crystal, with any search of magnetic orders. A method with structure_from starts from that ground state, whose runs its time leaves out, and so does one with relaxed_again_from, which then relaxes the crystal by its own method. Runs on elements and free atoms, which many crystals share, are mostly left out too. Machines differ, so like runs' times can differ severalfold. K-points are counted before symmetry."], "caution": "Some of these results are doubtful; see the notes after them.", "calculated": {"learned potentials": [{"method": "PET-OMAD, Reuss's bound at 300 K, on a structure that the potential relaxed and DFT didn't", "program": "the learned potential PET-OMAD", "relaxed_again_from": "r²SCAN+rVV10", "calculation": "quasi-harmonic phonons in a learned potential", "values": {"bulk modulus": 51.5}, "details": {"bulk modulus": "and 52.0 at 0 K without vibrations"}, "vCPU_hours": 0.41, "longest_run": "The learned potential PET-OMAD, relaxation, and quasi-harmonic phonons in supercells (28-atom unit cell): 5.9 min on 4 vCPUs (Intel Xeon)"}], "the local density approximation": [{"method": "LDA", "program": "our DFT code", "structure_from": "LDA", "calculation": "small strains", "values": {"bulk modulus": 60.6, "isotropic shear modulus": 29.6, "isotropic Young's modulus": 76.4, "isotropic Poisson's ratio": 0.29, "elastic constant C₁₁": 92.5, "elastic constant C₁₂": 41.0, "elastic constant C₁₃": 36.8, "elastic constant C₃₃": 95.6, "elastic constant C₄₄": 41.0, "elastic constant C₆₆": 29.3}, "details": {"elastic constant C₁₁": "with a, b and c as the axes of 11.52, 4.02 and 14.33 Å", "elastic constant C₁₂": "with a, b and c as the axes of 11.52, 4.02 and 14.33 Å", "elastic constant C₁₃": "with a, b and c as the axes of 11.52, 4.02 and 14.33 Å", "elastic constant C₃₃": "with a, b and c as the axes of 11.52, 4.02 and 14.33 Å", "elastic constant C₄₄": "with a, b and c as the axes of 11.52, 4.02 and 14.33 Å", "elastic constant C₆₆": "with a, b and c as the axes of 11.52, 4.02 and 14.33 Å"}, "vCPU_hours": 1.2, "longest_run": "Our DFT code, LDA relaxation in a fixed cell for the elastic constants (28 atoms, 32 k-points, 6 steps): 58 s on 16 vCPUs (Intel Xeon)"}], "GGAs": [{"method": "AM05", "program": "VASP 6.6.1", "structure_from": "AM05", "calculation": "small strains", "caution": "Some of these results are doubtful; see the notes after them.", "values": {"isotropic shear modulus": 18.0, "isotropic Young's modulus": 45.2, "isotropic Poisson's ratio": 0.258, "elastic constant C₁₁": 39.5, "elastic constant C₁₂": 16.8, "elastic constant C₁₃": 3.8, "elastic constant C₃₃": 77.3, "elastic constant C₄₄": 30.3, "elastic constant C₆₆": 10.3}, "details": {"elastic constant C₁₁": "with a, b and c as the axes of 12.16, 4.02 and 14.71 Å", "elastic constant C₁₂": "with a, b and c as the axes of 12.16, 4.02 and 14.71 Å", "elastic constant C₁₃": "with a, b and c as the axes of 12.16, 4.02 and 14.71 Å", "elastic constant C₃₃": "with a, b and c as the axes of 12.16, 4.02 and 14.71 Å", "elastic constant C₄₄": "with a, b and c as the axes of 12.16, 4.02 and 14.71 Å", "elastic constant C₆₆": "with a, b and c as the axes of 12.16, 4.02 and 14.71 Å"}}, {"method": "AM05, Hill's mean", "program": "VASP 6.6.1", "structure_from": "AM05", "calculation": "small strains", "caution": "Some of these results are doubtful; see the notes after them.", "values": {"bulk modulus": 31.1}}, {"method": "AM05, Reuss's bound, as under hydrostatic pressure", "program": "VASP 6.6.1", "structure_from": "AM05", "calculation": "small strains", "caution": "Some of these results are doubtful; see the notes after them.", "values": {"bulk modulus": 27.4}}, {"method": "BLYP", "program": "our DFT code", "structure_from": "BLYP", "calculation": "small strains", "caution": "Some of these results are doubtful; see the notes after them.", "values": {"isotropic shear modulus": 9.54, "isotropic Young's modulus": 24.8, "isotropic Poisson's ratio": 0.297, "elastic constant C₁₁": 26.8, "elastic constant C₁₂": 8.2, "elastic constant C₁₃": 0.5, "elastic constant C₃₃": 56.0, "elastic constant C₄₄": 16.7, "elastic constant C₆₆": 1.4}, "details": {"elastic constant C₁₁": "with a, b and c as the axes of 13.00, 4.15 and 15.34 Å", "elastic constant C₁₂": "with a, b and c as the axes of 13.00, 4.15 and 15.34 Å", "elastic constant C₁₃": "with a, b and c as the axes of 13.00, 4.15 and 15.34 Å", "elastic constant C₃₃": "with a, b and c as the axes of 13.00, 4.15 and 15.34 Å", "elastic constant C₄₄": "with a, b and c as the axes of 13.00, 4.15 and 15.34 Å", "elastic constant C₆₆": "with a, b and c as the axes of 13.00, 4.15 and 15.34 Å"}, "vCPU_hours": 1.2, "longest_run": "Our DFT code, BLYP relaxation in a fixed cell for the elastic constants (28 atoms, 24 k-points, 7 steps): 50 s on 16 vCPUs (Intel Xeon)", "time_is_shared_with": ["BLYP, Hill's mean", "BLYP, Reuss's bound, as under hydrostatic pressure"]}, {"method": "BLYP, Hill's mean", "program": "our DFT code", "structure_from": "BLYP", "calculation": "small strains", "caution": "Some of these results are doubtful; see the notes after them.", "values": {"bulk modulus": 20.4}, "vCPU_hours": 1.2, "longest_run": "Our DFT code, BLYP relaxation in a fixed cell for the elastic constants (28 atoms, 24 k-points, 7 steps): 50 s on 16 vCPUs (Intel Xeon)", "time_is_shared_with": ["BLYP, Reuss's bound, as under hydrostatic pressure", "BLYP"]}, {"method": "BLYP, Reuss's bound, as under hydrostatic pressure", "program": "our DFT code", "structure_from": "BLYP", "calculation": "small strains", "caution": "Some of these results are doubtful; see the notes after them.", "values": {"bulk modulus": 17.6}, "vCPU_hours": 1.2, "longest_run": "Our DFT code, BLYP relaxation in a fixed cell for the elastic constants (28 atoms, 24 k-points, 7 steps): 50 s on 16 vCPUs (Intel Xeon)", "time_is_shared_with": ["BLYP, Hill's mean", "BLYP"]}, {"method": "PBE", "program": "our DFT code", "structure_from": "PBE", "calculation": "small strains", "caution": "Some of these results are doubtful; see the notes after them.", "values": {"isotropic shear modulus": 15.8, "isotropic Young's modulus": 40.5, "isotropic Poisson's ratio": 0.286, "elastic constant C₁₁": 43.1, "elastic constant C₁₂": 15.2, "elastic constant C₁₃": 7.2, "elastic constant C₃₃": 75.1, "elastic constant C₄₄": 27.0, "elastic constant C₆₆": 6.0}, "details": {"elastic constant C₁₁": "with a, b and c as the axes of 12.40, 4.07 and 14.92 Å", "elastic constant C₁₂": "with a, b and c as the axes of 12.40, 4.07 and 14.92 Å", "elastic constant C₁₃": "with a, b and c as the axes of 12.40, 4.07 and 14.92 Å", "elastic constant C₃₃": "with a, b and c as the axes of 12.40, 4.07 and 14.92 Å", "elastic constant C₄₄": "with a, b and c as the axes of 12.40, 4.07 and 14.92 Å", "elastic constant C₆₆": "with a, b and c as the axes of 12.40, 4.07 and 14.92 Å"}, "vCPU_hours": 1.3, "longest_run": "Our DFT code, PBE relaxation in a fixed cell for the elastic constants (28 atoms, 24 k-points, 7 steps): 82 s on 16 vCPUs (Intel Xeon)", "time_is_shared_with": ["PBE, Hill's mean", "PBE, Reuss's bound, as under hydrostatic pressure"]}, {"method": "PBE, Hill's mean", "program": "our DFT code", "structure_from": "PBE", "calculation": "small strains", "caution": "Some of these results are doubtful; see the notes after them.", "values": {"bulk modulus": 31.6}, "vCPU_hours": 1.3, "longest_run": "Our DFT code, PBE relaxation in a fixed cell for the elastic constants (28 atoms, 24 k-points, 7 steps): 82 s on 16 vCPUs (Intel Xeon)", "time_is_shared_with": ["PBE, Reuss's bound, as under hydrostatic pressure", "PBE"]}, {"method": "PBE, Reuss's bound, as under hydrostatic pressure", "program": "our DFT code", "structure_from": "PBE", "calculation": "small strains", "caution": "Some of these results are doubtful; see the notes after them.", "values": {"bulk modulus": 29.1}, "vCPU_hours": 1.3, "longest_run": "Our DFT code, PBE relaxation in a fixed cell for the elastic constants (28 atoms, 24 k-points, 7 steps): 82 s on 16 vCPUs (Intel Xeon)", "time_is_shared_with": ["PBE, Hill's mean", "PBE"]}, {"method": "PBEsol", "program": "our DFT code", "structure_from": "PBEsol", "calculation": "small strains", "values": {"bulk modulus": 51.6, "isotropic shear modulus": 26.9, "isotropic Young's modulus": 68.8, "isotropic Poisson's ratio": 0.278, "elastic constant C₁₁": 72.8, "elastic constant C₁₂": 35.3, "elastic constant C₁₃": 27.0, "elastic constant C₃₃": 87.8, "elastic constant C₄₄": 38.6, "elastic constant C₆₆": 26.3}, "details": {"elastic constant C₁₁": "with a, b and c as the axes of 11.65, 4.05 and 14.46 Å", "elastic constant C₁₂": "with a, b and c as the axes of 11.65, 4.05 and 14.46 Å", "elastic constant C₁₃": "with a, b and c as the axes of 11.65, 4.05 and 14.46 Å", "elastic constant C₃₃": "with a, b and c as the axes of 11.65, 4.05 and 14.46 Å", "elastic constant C₄₄": "with a, b and c as the axes of 11.65, 4.05 and 14.46 Å", "elastic constant C₆₆": "with a, b and c as the axes of 11.65, 4.05 and 14.46 Å"}, "vCPU_hours": 1.0, "longest_run": "Our DFT code, PBEsol relaxation in a fixed cell for the elastic constants (28 atoms, 32 k-points, 7 steps): 48 s on 16 vCPUs (Intel Xeon)"}, {"method": "revPBE", "program": "our DFT code", "structure_from": "revPBE", "calculation": "small strains", "caution": "Some of these results are doubtful; see the notes after them.", "values": {"isotropic shear modulus": 12.3, "isotropic Young's modulus": 31.1, "isotropic Poisson's ratio": 0.263, "elastic constant C₁₁": 29.3, "elastic constant C₁₂": 8.1, "elastic constant C₁₃": 0.0, "elastic constant C₃₃": 61.4, "elastic constant C₄₄": 21.6, "elastic constant C₆₆": 3.2}, "details": {"elastic constant C₁₁": "with a, b and c as the axes of 12.76, 4.09 and 15.12 Å", "elastic constant C₁₂": "with a, b and c as the axes of 12.76, 4.09 and 15.12 Å", "elastic constant C₁₃": "with a, b and c as the axes of 12.76, 4.09 and 15.12 Å", "elastic constant C₃₃": "with a, b and c as the axes of 12.76, 4.09 and 15.12 Å", "elastic constant C₄₄": "with a, b and c as the axes of 12.76, 4.09 and 15.12 Å", "elastic constant C₆₆": "with a, b and c as the axes of 12.76, 4.09 and 15.12 Å"}, "vCPU_hours": 1.2, "longest_run": "Our DFT code, revPBE relaxation in a fixed cell for the elastic constants (28 atoms, 24 k-points, 7 steps): 70 s on 16 vCPUs (Intel Xeon)", "time_is_shared_with": ["revPBE, Hill's mean", "revPBE, Reuss's bound, as under hydrostatic pressure"]}, {"method": "revPBE, Hill's mean", "program": "our DFT code", "structure_from": "revPBE", "calculation": "small strains", "caution": "Some of these results are doubtful; see the notes after them.", "values": {"bulk modulus": 21.9}, "vCPU_hours": 1.2, "longest_run": "Our DFT code, revPBE relaxation in a fixed cell for the elastic constants (28 atoms, 24 k-points, 7 steps): 70 s on 16 vCPUs (Intel Xeon)", "time_is_shared_with": ["revPBE, Reuss's bound, as under hydrostatic pressure", "revPBE"]}, {"method": "revPBE, Reuss's bound, as under hydrostatic pressure", "program": "our DFT code", "structure_from": "revPBE", "calculation": "small strains", "caution": "Some of these results are doubtful; see the notes after them.", "values": {"bulk modulus": 19.0}, "vCPU_hours": 1.2, "longest_run": "Our DFT code, revPBE relaxation in a fixed cell for the elastic constants (28 atoms, 24 k-points, 7 steps): 70 s on 16 vCPUs (Intel Xeon)", "time_is_shared_with": ["revPBE, Hill's mean", "revPBE"]}, {"method": "RPBE", "program": "our DFT code", "structure_from": "RPBE", "calculation": "small strains", "caution": "Some of these results are doubtful; see the notes after them.", "values": {"isotropic shear modulus": 11.2, "isotropic Young's modulus": 27.9, "isotropic Poisson's ratio": 0.25, "elastic constant C₁₁": 23.8, "elastic constant C₁₂": 6.2, "elastic constant C₁₃": -1.8, "elastic constant C₃₃": 55.7, "elastic constant C₄₄": 18.9, "elastic constant C₆₆": 2.7}, "details": {"elastic constant C₁₁": "with a, b and c as the axes of 12.93, 4.10 and 15.22 Å", "elastic constant C₁₂": "with a, b and c as the axes of 12.93, 4.10 and 15.22 Å", "elastic constant C₁₃": "with a, b and c as the axes of 12.93, 4.10 and 15.22 Å", "elastic constant C₃₃": "with a, b and c as the axes of 12.93, 4.10 and 15.22 Å", "elastic constant C₄₄": "with a, b and c as the axes of 12.93, 4.10 and 15.22 Å", "elastic constant C₆₆": "with a, b and c as the axes of 12.93, 4.10 and 15.22 Å"}, "vCPU_hours": 1.0, "longest_run": "Our DFT code, RPBE relaxation in a fixed cell for the elastic constants (28 atoms, 24 k-points, 8 steps): 49 s on 16 vCPUs (Intel Xeon)", "time_is_shared_with": ["RPBE, Hill's mean", "RPBE, Reuss's bound, as under hydrostatic pressure"]}, {"method": "RPBE, Hill's mean", "program": "our DFT code", "structure_from": "RPBE", "calculation": "small strains", "caution": "Some of these results are doubtful; see the notes after them.", "values": {"bulk modulus": 18.6}, "vCPU_hours": 1.0, "longest_run": "Our DFT code, RPBE relaxation in a fixed cell for the elastic constants (28 atoms, 24 k-points, 8 steps): 49 s on 16 vCPUs (Intel Xeon)", "time_is_shared_with": ["RPBE, Reuss's bound, as under hydrostatic pressure", "RPBE"]}, {"method": "RPBE, Reuss's bound, as under hydrostatic pressure", "program": "our DFT code", "structure_from": "RPBE", "calculation": "small strains", "caution": "Some of these results are doubtful; see the notes after them.", "values": {"bulk modulus": 15.3}, "vCPU_hours": 1.0, "longest_run": "Our DFT code, RPBE relaxation in a fixed cell for the elastic constants (28 atoms, 24 k-points, 8 steps): 49 s on 16 vCPUs (Intel Xeon)", "time_is_shared_with": ["RPBE, Hill's mean", "RPBE"]}], "GGAs with dispersion forces": [{"method": "BEEF-vdW", "program": "VASP 6.6.1", "structure_from": "BEEF-vdW", "calculation": "small strains", "caution": "Some of these results are doubtful; see the notes after them.", "values": {"isotropic shear modulus": 15.4, "isotropic Young's modulus": 39.4, "isotropic Poisson's ratio": 0.281, "elastic constant C₁₁": 40.3, "elastic constant C₁₂": 15.5, "elastic constant C₁₃": 5.5, "elastic constant C₃₃": 71.3, "elastic constant C₄₄": 25.0, "elastic constant C₆₆": 6.2}, "details": {"elastic constant C₁₁": "with a, b and c as the axes of 12.46, 4.10 and 14.99 Å", "elastic constant C₁₂": "with a, b and c as the axes of 12.46, 4.10 and 14.99 Å", "elastic constant C₁₃": "with a, b and c as the axes of 12.46, 4.10 and 14.99 Å", "elastic constant C₃₃": "with a, b and c as the axes of 12.46, 4.10 and 14.99 Å", "elastic constant C₄₄": "with a, b and c as the axes of 12.46, 4.10 and 14.99 Å", "elastic constant C₆₆": "with a, b and c as the axes of 12.46, 4.10 and 14.99 Å"}}, {"method": "BEEF-vdW, Hill's mean", "program": "VASP 6.6.1", "structure_from": "BEEF-vdW", "calculation": "small strains", "caution": "Some of these results are doubtful; see the notes after them.", "values": {"bulk modulus": 30.0}}, {"method": "BEEF-vdW, Reuss's bound, as under hydrostatic pressure", "program": "VASP 6.6.1", "structure_from": "BEEF-vdW", "calculation": "small strains", "caution": "Some of these results are doubtful; see the notes after them.", "values": {"bulk modulus": 27.3}}, {"method": "optB86b-vdW", "program": "VASP 6.6.1", "structure_from": "optB86b-vdW", "calculation": "small strains", "values": {"bulk modulus": 53.0, "isotropic shear modulus": 26.7, "isotropic Young's modulus": 68.7, "isotropic Poisson's ratio": 0.284, "elastic constant C₁₁": 78.6, "elastic constant C₁₂": 35.7, "elastic constant C₁₃": 31.0, "elastic constant C₃₃": 86.9, "elastic constant C₄₄": 37.6, "elastic constant C₆₆": 25.5}, "details": {"elastic constant C₁₁": "with a, b and c as the axes of 11.73, 4.09 and 14.58 Å", "elastic constant C₁₂": "with a, b and c as the axes of 11.73, 4.09 and 14.58 Å", "elastic constant C₁₃": "with a, b and c as the axes of 11.73, 4.09 and 14.58 Å", "elastic constant C₃₃": "with a, b and c as the axes of 11.73, 4.09 and 14.58 Å", "elastic constant C₄₄": "with a, b and c as the axes of 11.73, 4.09 and 14.58 Å", "elastic constant C₆₆": "with a, b and c as the axes of 11.73, 4.09 and 14.58 Å"}}, {"method": "optB88-vdW, Hill's mean", "program": "VASP 6.6.1", "structure_from": "optB88-vdW", "calculation": "small strains", "values": {"bulk modulus": 47.1}}, {"method": "optB88-vdW, Reuss's bound, as under hydrostatic pressure", "program": "VASP 6.6.1", "structure_from": "optB88-vdW", "calculation": "small strains", "values": {"bulk modulus": 45.6}}, {"method": "PBE+D3", "program": "our DFT code", "structure_from": "PBE+D3", "calculation": "small strains", "values": {"bulk modulus": 54.0, "isotropic shear modulus": 27.9, "isotropic Young's modulus": 71.3, "isotropic Poisson's ratio": 0.28, "elastic constant C₁₁": 81.4, "elastic constant C₁₂": 35.6, "elastic constant C₁₃": 31.1, "elastic constant C₃₃": 88.6, "elastic constant C₄₄": 38.9, "elastic constant C₆₆": 26.8}, "details": {"elastic constant C₁₁": "with a, b and c as the axes of 11.67, 4.07 and 14.49 Å", "elastic constant C₁₂": "with a, b and c as the axes of 11.67, 4.07 and 14.49 Å", "elastic constant C₁₃": "with a, b and c as the axes of 11.67, 4.07 and 14.49 Å", "elastic constant C₃₃": "with a, b and c as the axes of 11.67, 4.07 and 14.49 Å", "elastic constant C₄₄": "with a, b and c as the axes of 11.67, 4.07 and 14.49 Å", "elastic constant C₆₆": "with a, b and c as the axes of 11.67, 4.07 and 14.49 Å"}, "vCPU_hours": 1.3, "longest_run": "Our DFT code, PBE+D3 relaxation in a fixed cell for the elastic constants (28 atoms, 32 k-points, 6 steps): 57 s on 16 vCPUs (Intel Xeon)"}, {"method": "rev-vdW-DF2", "program": "VASP 6.6.1", "structure_from": "rev-vdW-DF2", "calculation": "small strains", "values": {"bulk modulus": 51.6, "isotropic shear modulus": 26.3, "isotropic Young's modulus": 67.4, "isotropic Poisson's ratio": 0.282, "elastic constant C₁₁": 75.3, "elastic constant C₁₂": 34.8, "elastic constant C₁₃": 29.6, "elastic constant C₃₃": 86.0, "elastic constant C₄₄": 37.2, "elastic constant C₆₆": 24.9}, "details": {"elastic constant C₁₁": "with a, b and c as the axes of 11.75, 4.09 and 14.60 Å", "elastic constant C₁₂": "with a, b and c as the axes of 11.75, 4.09 and 14.60 Å", "elastic constant C₁₃": "with a, b and c as the axes of 11.75, 4.09 and 14.60 Å", "elastic constant C₃₃": "with a, b and c as the axes of 11.75, 4.09 and 14.60 Å", "elastic constant C₄₄": "with a, b and c as the axes of 11.75, 4.09 and 14.60 Å", "elastic constant C₆₆": "with a, b and c as the axes of 11.75, 4.09 and 14.60 Å"}}, {"method": "revPBE+D3", "program": "our DFT code", "structure_from": "revPBE+D3", "calculation": "small strains", "values": {"bulk modulus": 58.4, "isotropic shear modulus": 29.8, "isotropic Young's modulus": 76.3, "isotropic Poisson's ratio": 0.282, "elastic constant C₁₁": 94.1, "elastic constant C₁₂": 38.3, "elastic constant C₁₃": 36.5, "elastic constant C₃₃": 90.7, "elastic constant C₄₄": 41.1, "elastic constant C₆₆": 29.8}, "details": {"elastic constant C₁₁": "with a, b and c as the axes of 11.59, 4.05 and 14.39 Å", "elastic constant C₁₂": "with a, b and c as the axes of 11.59, 4.05 and 14.39 Å", "elastic constant C₁₃": "with a, b and c as the axes of 11.59, 4.05 and 14.39 Å", "elastic constant C₃₃": "with a, b and c as the axes of 11.59, 4.05 and 14.39 Å", "elastic constant C₄₄": "with a, b and c as the axes of 11.59, 4.05 and 14.39 Å", "elastic constant C₆₆": "with a, b and c as the axes of 11.59, 4.05 and 14.39 Å"}, "vCPU_hours": 1.1, "longest_run": "Our DFT code, revPBE+D3 relaxation in a fixed cell for the elastic constants (28 atoms, 32 k-points, 5 steps): 58 s on 16 vCPUs (Intel Xeon)"}, {"method": "rVV10", "program": "VASP 6.6.1", "structure_from": "rVV10", "calculation": "small strains", "values": {"bulk modulus": 47.2, "isotropic shear modulus": 23.6, "isotropic Young's modulus": 60.7, "isotropic Poisson's ratio": 0.286, "elastic constant C₁₁": 62.0, "elastic constant C₁₂": 34.0, "elastic constant C₁₃": 25.0, "elastic constant C₃₃": 83.1, "elastic constant C₄₄": 34.6, "elastic constant C₆₆": 22.0}, "details": {"elastic constant C₁₁": "with a, b and c as the axes of 11.92, 4.14 and 14.77 Å", "elastic constant C₁₂": "with a, b and c as the axes of 11.92, 4.14 and 14.77 Å", "elastic constant C₁₃": "with a, b and c as the axes of 11.92, 4.14 and 14.77 Å", "elastic constant C₃₃": "with a, b and c as the axes of 11.92, 4.14 and 14.77 Å", "elastic constant C₄₄": "with a, b and c as the axes of 11.92, 4.14 and 14.77 Å", "elastic constant C₆₆": "with a, b and c as the axes of 11.92, 4.14 and 14.77 Å"}}, {"method": "vdW-DF-cx", "program": "VASP 6.6.1", "structure_from": "vdW-DF-cx", "calculation": "small strains", "values": {"bulk modulus": 57.1, "isotropic shear modulus": 28.3, "isotropic Young's modulus": 72.8, "isotropic Poisson's ratio": 0.288, "elastic constant C₁₁": 88.9, "elastic constant C₁₂": 38.2, "elastic constant C₁₃": 35.2, "elastic constant C₃₃": 89.6, "elastic constant C₄₄": 39.1, "elastic constant C₆₆": 27.8}, "details": {"elastic constant C₁₁": "with a, b and c as the axes of 11.64, 4.07 and 14.49 Å", "elastic constant C₁₂": "with a, b and c as the axes of 11.64, 4.07 and 14.49 Å", "elastic constant C₁₃": "with a, b and c as the axes of 11.64, 4.07 and 14.49 Å", "elastic constant C₃₃": "with a, b and c as the axes of 11.64, 4.07 and 14.49 Å", "elastic constant C₄₄": "with a, b and c as the axes of 11.64, 4.07 and 14.49 Å", "elastic constant C₆₆": "with a, b and c as the axes of 11.64, 4.07 and 14.49 Å"}}, {"method": "vdW-DF3-opt2", "program": "VASP 6.6.1", "structure_from": "vdW-DF3-opt2", "calculation": "small strains", "values": {"bulk modulus": 53.5, "isotropic shear modulus": 26.8, "isotropic Young's modulus": 69.0, "isotropic Poisson's ratio": 0.285, "elastic constant C₁₁": 80.3, "elastic constant C₁₂": 35.7, "elastic constant C₁₃": 32.0, "elastic constant C₃₃": 87.3, "elastic constant C₄₄": 37.4, "elastic constant C₆₆": 25.7}, "details": {"elastic constant C₁₁": "with a, b and c as the axes of 11.72, 4.09 and 14.58 Å", "elastic constant C₁₂": "with a, b and c as the axes of 11.72, 4.09 and 14.58 Å", "elastic constant C₁₃": "with a, b and c as the axes of 11.72, 4.09 and 14.58 Å", "elastic constant C₃₃": "with a, b and c as the axes of 11.72, 4.09 and 14.58 Å", "elastic constant C₄₄": "with a, b and c as the axes of 11.72, 4.09 and 14.58 Å", "elastic constant C₆₆": "with a, b and c as the axes of 11.72, 4.09 and 14.58 Å"}}], "meta-GGAs": [{"method": "OFR2, Hill's mean", "program": "VASP 6.6.1", "structure_from": "OFR2", "calculation": "small strains", "values": {"bulk modulus": 45.2}}, {"method": "OFR2, Reuss's bound, as under hydrostatic pressure", "program": "VASP 6.6.1", "structure_from": "OFR2", "calculation": "small strains", "values": {"bulk modulus": 42.5}}, {"method": "revTPSS", "program": "VASP 6.6.1", "structure_from": "revTPSS", "calculation": "small strains", "values": {"bulk modulus": 53.3, "isotropic shear modulus": 26.9, "isotropic Young's modulus": 69.2, "isotropic Poisson's ratio": 0.284, "elastic constant C₁₁": 81.1, "elastic constant C₁₂": 36.5, "elastic constant C₁₃": 31.5, "elastic constant C₃₃": 83.9, "elastic constant C₄₄": 38.2, "elastic constant C₆₆": 27.1}, "details": {"elastic constant C₁₁": "with a, b and c as the axes of 11.71, 4.09 and 14.55 Å", "elastic constant C₁₂": "with a, b and c as the axes of 11.71, 4.09 and 14.55 Å", "elastic constant C₁₃": "with a, b and c as the axes of 11.71, 4.09 and 14.55 Å", "elastic constant C₃₃": "with a, b and c as the axes of 11.71, 4.09 and 14.55 Å", "elastic constant C₄₄": "with a, b and c as the axes of 11.71, 4.09 and 14.55 Å", "elastic constant C₆₆": "with a, b and c as the axes of 11.71, 4.09 and 14.55 Å"}}, {"method": "r²SCAN", "program": "our DFT code", "structure_from": "r²SCAN", "calculation": "small strains", "values": {"isotropic shear modulus": 19.4, "isotropic Young's modulus": 48.9, "isotropic Poisson's ratio": 0.259, "elastic constant C₁₁": 42.6, "elastic constant C₁₂": 20.2, "elastic constant C₁₃": 5.2, "elastic constant C₃₃": 80.2, "elastic constant C₄₄": 31.3, "elastic constant C₆₆": 12.2}, "details": {"elastic constant C₁₁": "with a, b and c as the axes of 12.21, 4.05 and 14.76 Å", "elastic constant C₁₂": "with a, b and c as the axes of 12.21, 4.05 and 14.76 Å", "elastic constant C₁₃": "with a, b and c as the axes of 12.21, 4.05 and 14.76 Å", "elastic constant C₃₃": "with a, b and c as the axes of 12.21, 4.05 and 14.76 Å", "elastic constant C₄₄": "with a, b and c as the axes of 12.21, 4.05 and 14.76 Å", "elastic constant C₆₆": "with a, b and c as the axes of 12.21, 4.05 and 14.76 Å"}, "vCPU_hours": 1.5, "longest_run": "Our DFT code, r²SCAN relaxation in a fixed cell for the elastic constants (28 atoms, 24 k-points, 8 steps): 75 s on 16 vCPUs (Intel Xeon)", "time_is_shared_with": ["r²SCAN, Hill's mean", "r²SCAN, Reuss's bound, as under hydrostatic pressure"]}, {"method": "r²SCAN", "program": "VASP 6.6.1", "structure_from": "r²SCAN", "calculation": "small strains", "values": {"isotropic shear modulus": 19.5, "isotropic Young's modulus": 49.1, "isotropic Poisson's ratio": 0.261, "elastic constant C₁₁": 43.6, "elastic constant C₁₂": 20.2, "elastic constant C₁₃": 5.8, "elastic constant C₃₃": 80.6, "elastic constant C₄₄": 31.4, "elastic constant C₆₆": 12.1}, "details": {"elastic constant C₁₁": "with a, b and c as the axes of 12.22, 4.05 and 14.77 Å", "elastic constant C₁₂": "with a, b and c as the axes of 12.22, 4.05 and 14.77 Å", "elastic constant C₁₃": "with a, b and c as the axes of 12.22, 4.05 and 14.77 Å", "elastic constant C₃₃": "with a, b and c as the axes of 12.22, 4.05 and 14.77 Å", "elastic constant C₄₄": "with a, b and c as the axes of 12.22, 4.05 and 14.77 Å", "elastic constant C₆₆": "with a, b and c as the axes of 12.22, 4.05 and 14.77 Å"}}, {"method": "r²SCAN+D3", "program": "our DFT code", "structure_from": "r²SCAN+D3", "calculation": "small strains", "values": {"isotropic shear modulus": 20.8, "isotropic Young's modulus": 50.1, "isotropic Poisson's ratio": 0.204, "elastic constant C₁₁": 31.2, "elastic constant C₁₂": 26.9, "elastic constant C₁₃": -2.5, "elastic constant C₃₃": 74.8, "elastic constant C₄₄": 38.9, "elastic constant C₆₆": 22.6}, "details": {"elastic constant C₁₁": "with a, b and c as the axes of 11.88, 4.05 and 14.56 Å", "elastic constant C₁₂": "with a, b and c as the axes of 11.88, 4.05 and 14.56 Å", "elastic constant C₁₃": "with a, b and c as the axes of 11.88, 4.05 and 14.56 Å", "elastic constant C₃₃": "with a, b and c as the axes of 11.88, 4.05 and 14.56 Å", "elastic constant C₄₄": "with a, b and c as the axes of 11.88, 4.05 and 14.56 Å", "elastic constant C₆₆": "with a, b and c as the axes of 11.88, 4.05 and 14.56 Å"}, "vCPU_hours": 1.5, "longest_run": "Our DFT code, r²SCAN+D3 relaxation in a fixed cell for the elastic constants (28 atoms, 32 k-points, 7 steps): 89 s on 16 vCPUs (Intel Xeon)", "time_is_shared_with": ["r²SCAN+D3, Hill's mean", "r²SCAN+D3, Reuss's bound, as under hydrostatic pressure"]}, {"method": "r²SCAN+D3, Hill's mean", "program": "our DFT code", "structure_from": "r²SCAN+D3", "calculation": "small strains", "values": {"bulk modulus": 28.3}, "vCPU_hours": 1.5, "longest_run": "Our DFT code, r²SCAN+D3 relaxation in a fixed cell for the elastic constants (28 atoms, 32 k-points, 7 steps): 89 s on 16 vCPUs (Intel Xeon)", "time_is_shared_with": ["r²SCAN+D3, Reuss's bound, as under hydrostatic pressure", "r²SCAN+D3"]}, {"method": "r²SCAN+D3, Reuss's bound, as under hydrostatic pressure", "program": "our DFT code", "structure_from": "r²SCAN+D3", "calculation": "small strains", "values": {"bulk modulus": 18.9}, "vCPU_hours": 1.5, "longest_run": "Our DFT code, r²SCAN+D3 relaxation in a fixed cell for the elastic constants (28 atoms, 32 k-points, 7 steps): 89 s on 16 vCPUs (Intel Xeon)", "time_is_shared_with": ["r²SCAN+D3, Hill's mean", "r²SCAN+D3"]}, {"method": "r²SCAN+D4", "program": "our DFT code", "structure_from": "r²SCAN+D4", "calculation": "small strains", "values": {"isotropic shear modulus": 20.3, "isotropic Young's modulus": 49.1, "isotropic Poisson's ratio": 0.211, "elastic constant C₁₁": 31.6, "elastic constant C₁₂": 23.8, "elastic constant C₁₃": -2.7, "elastic constant C₃₃": 75.6, "elastic constant C₄₄": 36.6, "elastic constant C₆₆": 19.3}, "details": {"elastic constant C₁₁": "with a, b and c as the axes of 11.98, 4.05 and 14.62 Å", "elastic constant C₁₂": "with a, b and c as the axes of 11.98, 4.05 and 14.62 Å", "elastic constant C₁₃": "with a, b and c as the axes of 11.98, 4.05 and 14.62 Å", "elastic constant C₃₃": "with a, b and c as the axes of 11.98, 4.05 and 14.62 Å", "elastic constant C₄₄": "with a, b and c as the axes of 11.98, 4.05 and 14.62 Å", "elastic constant C₆₆": "with a, b and c as the axes of 11.98, 4.05 and 14.62 Å"}, "vCPU_hours": 1.2, "longest_run": "Our DFT code, r²SCAN+D4 relaxation in a fixed cell for the elastic constants (28 atoms, 24 k-points, 8 steps): 65 s on 16 vCPUs (Intel Xeon)", "time_is_shared_with": ["r²SCAN+D4, Hill's mean", "r²SCAN+D4, Reuss's bound, as under hydrostatic pressure"]}, {"method": "r²SCAN+D4, Hill's mean", "program": "our DFT code", "structure_from": "r²SCAN+D4", "calculation": "small strains", "values": {"bulk modulus": 28.3}, "vCPU_hours": 1.2, "longest_run": "Our DFT code, r²SCAN+D4 relaxation in a fixed cell for the elastic constants (28 atoms, 24 k-points, 8 steps): 65 s on 16 vCPUs (Intel Xeon)", "time_is_shared_with": ["r²SCAN+D4, Reuss's bound, as under hydrostatic pressure", "r²SCAN+D4"]}, {"method": "r²SCAN+D4, Reuss's bound, as under hydrostatic pressure", "program": "our DFT code", "structure_from": "r²SCAN+D4", "calculation": "small strains", "values": {"bulk modulus": 20.2}, "vCPU_hours": 1.2, "longest_run": "Our DFT code, r²SCAN+D4 relaxation in a fixed cell for the elastic constants (28 atoms, 24 k-points, 8 steps): 65 s on 16 vCPUs (Intel Xeon)", "time_is_shared_with": ["r²SCAN+D4, Hill's mean", "r²SCAN+D4"]}, {"method": "r²SCAN+rVV10", "program": "our DFT code", "structure_from": "r²SCAN+rVV10", "calculation": "small strains", "values": {"isotropic shear modulus": 22.5, "isotropic Young's modulus": 55.1, "isotropic Poisson's ratio": 0.226, "elastic constant C₁₁": 38.3, "elastic constant C₁₂": 30.0, "elastic constant C₁₃": 3.1, "elastic constant C₃₃": 77.7, "elastic constant C₄₄": 39.3, "elastic constant C₆₆": 23.9}, "details": {"elastic constant C₁₁": "with a, b and c as the axes of 11.85, 4.06 and 14.55 Å", "elastic constant C₁₂": "with a, b and c as the axes of 11.85, 4.06 and 14.55 Å", "elastic constant C₁₃": "with a, b and c as the axes of 11.85, 4.06 and 14.55 Å", "elastic constant C₃₃": "with a, b and c as the axes of 11.85, 4.06 and 14.55 Å", "elastic constant C₄₄": "with a, b and c as the axes of 11.85, 4.06 and 14.55 Å", "elastic constant C₆₆": "with a, b and c as the axes of 11.85, 4.06 and 14.55 Å"}, "vCPU_hours": 1.5, "H100_GPU_hours": 0.0029, "longest_run": "Our DFT code, r²SCAN+rVV10 relaxation in a fixed cell for the elastic constants (28 atoms, 32 k-points, 8 steps): 8.9 min on 4 vCPUs (AMD EPYC 7R43)", "time_is_shared_with": ["r²SCAN+rVV10, Hill's mean", "r²SCAN+rVV10, Reuss's bound, as under hydrostatic pressure"]}, {"method": "r²SCAN+rVV10, Hill's mean", "program": "our DFT code", "structure_from": "r²SCAN+rVV10", "calculation": "small strains", "values": {"bulk modulus": 33.5}, "vCPU_hours": 1.5, "H100_GPU_hours": 0.0029, "longest_run": "Our DFT code, r²SCAN+rVV10 relaxation in a fixed cell for the elastic constants (28 atoms, 32 k-points, 8 steps): 8.9 min on 4 vCPUs (AMD EPYC 7R43)", "time_is_shared_with": ["r²SCAN+rVV10, Reuss's bound, as under hydrostatic pressure", "r²SCAN+rVV10"]}, {"method": "r²SCAN+rVV10, Reuss's bound, as under hydrostatic pressure", "program": "our DFT code", "structure_from": "r²SCAN+rVV10", "calculation": "small strains", "values": {"bulk modulus": 26.0}, "vCPU_hours": 1.5, "H100_GPU_hours": 0.0029, "longest_run": "Our DFT code, r²SCAN+rVV10 relaxation in a fixed cell for the elastic constants (28 atoms, 32 k-points, 8 steps): 8.9 min on 4 vCPUs (AMD EPYC 7R43)", "time_is_shared_with": ["r²SCAN+rVV10, Hill's mean", "r²SCAN+rVV10"]}, {"method": "r²SCAN, Hill's mean", "program": "our DFT code", "structure_from": "r²SCAN", "calculation": "small strains", "values": {"bulk modulus": 33.9}, "vCPU_hours": 1.5, "longest_run": "Our DFT code, r²SCAN relaxation in a fixed cell for the elastic constants (28 atoms, 24 k-points, 8 steps): 75 s on 16 vCPUs (Intel Xeon)", "time_is_shared_with": ["r²SCAN, Reuss's bound, as under hydrostatic pressure", "r²SCAN"]}, {"method": "r²SCAN, Hill's mean", "program": "VASP 6.6.1", "structure_from": "r²SCAN", "calculation": "small strains", "values": {"bulk modulus": 34.3}}, {"method": "r²SCAN, Reuss's bound, as under hydrostatic pressure", "program": "our DFT code", "structure_from": "r²SCAN", "calculation": "small strains", "values": {"bulk modulus": 29.8}, "vCPU_hours": 1.5, "longest_run": "Our DFT code, r²SCAN relaxation in a fixed cell for the elastic constants (28 atoms, 24 k-points, 8 steps): 75 s on 16 vCPUs (Intel Xeon)", "time_is_shared_with": ["r²SCAN, Hill's mean", "r²SCAN"]}, {"method": "r²SCAN, Reuss's bound, as under hydrostatic pressure", "program": "VASP 6.6.1", "structure_from": "r²SCAN", "calculation": "small strains", "values": {"bulk modulus": 30.5}}], "hybrid functionals": [{"method": "B3LYP", "program": "our DFT code", "structure_from": "B3LYP", "calculation": "small strains in a hybrid", "notes": ["Our DFT code strained the relaxed crystal in B3LYP. Its stresses are corrected for a coarse k-mesh by runs of r²SCAN."], "caution": "Some of these results are doubtful; see the notes after them.", "values": {"isotropic shear modulus": 11.4, "isotropic Young's modulus": 29.4, "isotropic Poisson's ratio": 0.291, "elastic constant C₁₁": 27.3, "elastic constant C₁₂": 10.8, "elastic constant C₁₃": 3.6, "elastic constant C₃₃": 63.2, "elastic constant C₄₄": 16.1, "elastic constant C₆₆": 3.1}, "details": {"elastic constant C₁₁": "with a, b and c as the axes of 12.91, 4.10 and 15.19 Å", "elastic constant C₁₂": "with a, b and c as the axes of 12.91, 4.10 and 15.19 Å", "elastic constant C₁₃": "with a, b and c as the axes of 12.91, 4.10 and 15.19 Å", "elastic constant C₃₃": "with a, b and c as the axes of 12.91, 4.10 and 15.19 Å", "elastic constant C₄₄": "with a, b and c as the axes of 12.91, 4.10 and 15.19 Å", "elastic constant C₆₆": "with a, b and c as the axes of 12.91, 4.10 and 15.19 Å"}, "vCPU_hours": 3.6, "longest_run": "Our DFT code, r²SCAN relaxation in a fixed cell for the elastic constants (28 atoms, 24 k-points, 10 steps): 2.3 min on 16 vCPUs (Intel Xeon)", "time_is_shared_with": ["B3LYP, Hill's mean", "B3LYP, Reuss's bound, as under hydrostatic pressure"]}, {"method": "B3LYP, Hill's mean", "program": "our DFT code", "structure_from": "B3LYP", "calculation": "small strains in a hybrid", "notes": ["Our DFT code strained the relaxed crystal in B3LYP. Its stresses are corrected for a coarse k-mesh by runs of r²SCAN."], "caution": "Some of these results are doubtful; see the notes after them.", "values": {"bulk modulus": 23.4}, "vCPU_hours": 3.6, "longest_run": "Our DFT code, r²SCAN relaxation in a fixed cell for the elastic constants (28 atoms, 24 k-points, 10 steps): 2.3 min on 16 vCPUs (Intel Xeon)", "time_is_shared_with": ["B3LYP, Reuss's bound, as under hydrostatic pressure", "B3LYP"]}, {"method": "B3LYP, Reuss's bound, as under hydrostatic pressure", "program": "our DFT code", "structure_from": "B3LYP", "calculation": "small strains in a hybrid", "notes": ["Our DFT code strained the relaxed crystal in B3LYP. Its stresses are corrected for a coarse k-mesh by runs of r²SCAN."], "caution": "Some of these results are doubtful; see the notes after them.", "values": {"bulk modulus": 19.9}, "vCPU_hours": 3.6, "longest_run": "Our DFT code, r²SCAN relaxation in a fixed cell for the elastic constants (28 atoms, 24 k-points, 10 steps): 2.3 min on 16 vCPUs (Intel Xeon)", "time_is_shared_with": ["B3LYP, Hill's mean", "B3LYP"]}, {"method": "HSE06", "program": "our DFT code", "structure_from": "HSE06", "calculation": "small strains in HSE06", "notes": ["Our DFT code strained the relaxed crystal in HSE06. Its stresses are corrected for a coarse k-mesh by runs of r²SCAN."], "caution": "Some of these results are doubtful; see the notes after them.", "values": {"isotropic shear modulus": 18.2, "isotropic Young's modulus": 45.0, "isotropic Poisson's ratio": 0.239, "elastic constant C₁₁": 35.5, "elastic constant C₁₂": 14.5, "elastic constant C₁₃": 1.2, "elastic constant C₃₃": 76.0, "elastic constant C₄₄": 29.0, "elastic constant C₆₆": 10.1}, "details": {"elastic constant C₁₁": "with a, b and c as the axes of 12.30, 4.04 and 14.78 Å", "elastic constant C₁₂": "with a, b and c as the axes of 12.30, 4.04 and 14.78 Å", "elastic constant C₁₃": "with a, b and c as the axes of 12.30, 4.04 and 14.78 Å", "elastic constant C₃₃": "with a, b and c as the axes of 12.30, 4.04 and 14.78 Å", "elastic constant C₄₄": "with a, b and c as the axes of 12.30, 4.04 and 14.78 Å", "elastic constant C₆₆": "with a, b and c as the axes of 12.30, 4.04 and 14.78 Å"}, "vCPU_hours": 2.8, "longest_run": "Our DFT code, r²SCAN relaxation in a fixed cell for the elastic constants (28 atoms, 24 k-points, 9 steps): 64 s on 16 vCPUs (Intel Xeon)", "time_is_shared_with": ["HSE06, Hill's mean", "HSE06, Reuss's bound, as under hydrostatic pressure"]}, {"method": "HSE06+D3", "program": "our DFT code", "structure_from": "HSE06+D3", "calculation": "small strains in HSE06", "notes": ["Our DFT code strained the relaxed crystal in HSE06+D3. Its stresses are corrected for a coarse k-mesh by runs of r²SCAN+rVV10."], "values": {"bulk modulus": 60.0, "isotropic shear modulus": 32.4, "isotropic Young's modulus": 82.4, "isotropic Poisson's ratio": 0.271, "elastic constant C₁₁": 92.1, "elastic constant C₁₂": 38.6, "elastic constant C₁₃": 34.3, "elastic constant C₃₃": 98.5, "elastic constant C₄₄": 45.6, "elastic constant C₆₆": 31.9}, "details": {"elastic constant C₁₁": "with a, b and c as the axes of 11.54, 4.02 and 14.32 Å", "elastic constant C₁₂": "with a, b and c as the axes of 11.54, 4.02 and 14.32 Å", "elastic constant C₁₃": "with a, b and c as the axes of 11.54, 4.02 and 14.32 Å", "elastic constant C₃₃": "with a, b and c as the axes of 11.54, 4.02 and 14.32 Å", "elastic constant C₄₄": "with a, b and c as the axes of 11.54, 4.02 and 14.32 Å", "elastic constant C₆₆": "with a, b and c as the axes of 11.54, 4.02 and 14.32 Å"}, "vCPU_hours": 2.7, "longest_run": "Our DFT code, r²SCAN+rVV10 relaxation in a fixed cell for the elastic constants (28 atoms, 32 k-points, 7 steps): 64 s on 16 vCPUs (AMD EPYC)"}, {"method": "HSE06, Hill's mean", "program": "our DFT code", "structure_from": "HSE06", "calculation": "small strains in HSE06", "notes": ["Our DFT code strained the relaxed crystal in HSE06. Its stresses are corrected for a coarse k-mesh by runs of r²SCAN."], "caution": "Some of these results are doubtful; see the notes after them.", "values": {"bulk modulus": 28.7}, "vCPU_hours": 2.8, "longest_run": "Our DFT code, r²SCAN relaxation in a fixed cell for the elastic constants (28 atoms, 24 k-points, 9 steps): 64 s on 16 vCPUs (Intel Xeon)", "time_is_shared_with": ["HSE06, Reuss's bound, as under hydrostatic pressure", "HSE06"]}, {"method": "HSE06, Reuss's bound, as under hydrostatic pressure", "program": "our DFT code", "structure_from": "HSE06", "calculation": "small strains in HSE06", "notes": ["Our DFT code strained the relaxed crystal in HSE06. Its stresses are corrected for a coarse k-mesh by runs of r²SCAN."], "caution": "Some of these results are doubtful; see the notes after them.", "values": {"bulk modulus": 24.4}, "vCPU_hours": 2.8, "longest_run": "Our DFT code, r²SCAN relaxation in a fixed cell for the elastic constants (28 atoms, 24 k-points, 9 steps): 64 s on 16 vCPUs (Intel Xeon)", "time_is_shared_with": ["HSE06, Hill's mean", "HSE06"]}, {"method": "HSEsol", "program": "our DFT code", "structure_from": "HSEsol", "calculation": "small strains in a hybrid", "notes": ["Our DFT code strained the relaxed crystal in HSEsol. Its stresses are corrected for a coarse k-mesh by runs of r²SCAN."], "values": {"isotropic shear modulus": 23.5, "isotropic Young's modulus": 57.1, "isotropic Poisson's ratio": 0.213, "elastic constant C₁₁": 36.4, "elastic constant C₁₂": 27.8, "elastic constant C₁₃": 2.2, "elastic constant C₃₃": 81.2, "elastic constant C₄₄": 41.4, "elastic constant C₆₆": 25.5}, "details": {"elastic constant C₁₁": "with a, b and c as the axes of 11.73, 4.03 and 14.45 Å", "elastic constant C₁₂": "with a, b and c as the axes of 11.73, 4.03 and 14.45 Å", "elastic constant C₁₃": "with a, b and c as the axes of 11.73, 4.03 and 14.45 Å", "elastic constant C₃₃": "with a, b and c as the axes of 11.73, 4.03 and 14.45 Å", "elastic constant C₄₄": "with a, b and c as the axes of 11.73, 4.03 and 14.45 Å", "elastic constant C₆₆": "with a, b and c as the axes of 11.73, 4.03 and 14.45 Å"}, "vCPU_hours": 25, "longest_run": "Our DFT code, HSEsol relaxation in a fixed cell for the elastic constants (28 atoms, 6 k-points, 10 steps): 20 min on 16 vCPUs (AMD EPYC)", "time_is_shared_with": ["HSEsol, Hill's mean", "HSEsol, Reuss's bound, as under hydrostatic pressure"]}, {"method": "HSEsol, Hill's mean", "program": "our DFT code", "structure_from": "HSEsol", "calculation": "small strains in a hybrid", "notes": ["Our DFT code strained the relaxed crystal in HSEsol. Its stresses are corrected for a coarse k-mesh by runs of r²SCAN."], "values": {"bulk modulus": 33.2}, "vCPU_hours": 25, "longest_run": "Our DFT code, HSEsol relaxation in a fixed cell for the elastic constants (28 atoms, 6 k-points, 10 steps): 20 min on 16 vCPUs (AMD EPYC)", "time_is_shared_with": ["HSEsol, Reuss's bound, as under hydrostatic pressure", "HSEsol"]}, {"method": "HSEsol, Reuss's bound, as under hydrostatic pressure", "program": "our DFT code", "structure_from": "HSEsol", "calculation": "small strains in a hybrid", "notes": ["Our DFT code strained the relaxed crystal in HSEsol. Its stresses are corrected for a coarse k-mesh by runs of r²SCAN."], "values": {"bulk modulus": 25.4}, "vCPU_hours": 25, "longest_run": "Our DFT code, HSEsol relaxation in a fixed cell for the elastic constants (28 atoms, 6 k-points, 10 steps): 20 min on 16 vCPUs (AMD EPYC)", "time_is_shared_with": ["HSEsol, Hill's mean", "HSEsol"]}, {"method": "PBE0", "program": "our DFT code", "structure_from": "PBE0", "calculation": "small strains in a hybrid", "notes": ["Our DFT code strained the relaxed crystal in PBE0. Its stresses are corrected for a coarse k-mesh by runs of r²SCAN."], "caution": "Some of these results are doubtful; see the notes after them.", "values": {"isotropic shear modulus": 18.1, "isotropic Young's modulus": 44.7, "isotropic Poisson's ratio": 0.235, "elastic constant C₁₁": 34.3, "elastic constant C₁₂": 14.8, "elastic constant C₁₃": 0.3, "elastic constant C₃₃": 74.7, "elastic constant C₄₄": 28.6, "elastic constant C₆₆": 10.5}, "details": {"elastic constant C₁₁": "with a, b and c as the axes of 12.30, 4.04 and 14.78 Å", "elastic constant C₁₂": "with a, b and c as the axes of 12.30, 4.04 and 14.78 Å", "elastic constant C₁₃": "with a, b and c as the axes of 12.30, 4.04 and 14.78 Å", "elastic constant C₃₃": "with a, b and c as the axes of 12.30, 4.04 and 14.78 Å", "elastic constant C₄₄": "with a, b and c as the axes of 12.30, 4.04 and 14.78 Å", "elastic constant C₆₆": "with a, b and c as the axes of 12.30, 4.04 and 14.78 Å"}, "vCPU_hours": 4.4, "longest_run": "Our DFT code, PBE0 relaxation in a fixed cell for the elastic constants (28 atoms, 6 k-points, 7 steps): 2.1 min on 16 vCPUs (Intel Xeon)", "time_is_shared_with": ["PBE0, Hill's mean", "PBE0, Reuss's bound, as under hydrostatic pressure"]}, {"method": "PBE0, Hill's mean", "program": "our DFT code", "structure_from": "PBE0", "calculation": "small strains in a hybrid", "notes": ["Our DFT code strained the relaxed crystal in PBE0. Its stresses are corrected for a coarse k-mesh by runs of r²SCAN."], "caution": "Some of these results are doubtful; see the notes after them.", "values": {"bulk modulus": 28.1}, "vCPU_hours": 4.4, "longest_run": "Our DFT code, PBE0 relaxation in a fixed cell for the elastic constants (28 atoms, 6 k-points, 7 steps): 2.1 min on 16 vCPUs (Intel Xeon)", "time_is_shared_with": ["PBE0, Reuss's bound, as under hydrostatic pressure", "PBE0"]}, {"method": "PBE0, Reuss's bound, as under hydrostatic pressure", "program": "our DFT code", "structure_from": "PBE0", "calculation": "small strains in a hybrid", "notes": ["Our DFT code strained the relaxed crystal in PBE0. Its stresses are corrected for a coarse k-mesh by runs of r²SCAN."], "caution": "Some of these results are doubtful; see the notes after them.", "values": {"bulk modulus": 23.4}, "vCPU_hours": 4.4, "longest_run": "Our DFT code, PBE0 relaxation in a fixed cell for the elastic constants (28 atoms, 6 k-points, 7 steps): 2.1 min on 16 vCPUs (Intel Xeon)", "time_is_shared_with": ["PBE0, Hill's mean", "PBE0"]}, {"method": "r²SCAN0", "program": "our DFT code", "structure_from": "r²SCAN0", "calculation": "small strains in a hybrid", "notes": ["Our DFT code strained the relaxed crystal in r²SCAN0. Its stresses are corrected for a coarse k-mesh by runs of r²SCAN."], "caution": "Some of these results are doubtful; see the notes after them.", "values": {"isotropic shear modulus": 19.9, "isotropic Young's modulus": 48.6, "isotropic Poisson's ratio": 0.219, "elastic constant C₁₁": 35.1, "elastic constant C₁₂": 18.1, "elastic constant C₁₃": -1.2, "elastic constant C₃₃": 72.9, "elastic constant C₄₄": 31.0, "elastic constant C₆₆": 14.5}, "details": {"elastic constant C₁₁": "with a, b and c as the axes of 12.21, 4.03 and 14.71 Å", "elastic constant C₁₂": "with a, b and c as the axes of 12.21, 4.03 and 14.71 Å", "elastic constant C₁₃": "with a, b and c as the axes of 12.21, 4.03 and 14.71 Å", "elastic constant C₃₃": "with a, b and c as the axes of 12.21, 4.03 and 14.71 Å", "elastic constant C₄₄": "with a, b and c as the axes of 12.21, 4.03 and 14.71 Å", "elastic constant C₆₆": "with a, b and c as the axes of 12.21, 4.03 and 14.71 Å"}, "vCPU_hours": 4.8, "longest_run": "Our DFT code, r²SCAN0 relaxation in a fixed cell for the elastic constants (28 atoms, 6 k-points, 9 steps): 3.3 min on 16 vCPUs (Intel Xeon)", "time_is_shared_with": ["r²SCAN0, Hill's mean", "r²SCAN0, Reuss's bound, as under hydrostatic pressure"]}, {"method": "r²SCAN0, Hill's mean", "program": "our DFT code", "structure_from": "r²SCAN0", "calculation": "small strains in a hybrid", "notes": ["Our DFT code strained the relaxed crystal in r²SCAN0. Its stresses are corrected for a coarse k-mesh by runs of r²SCAN."], "caution": "Some of these results are doubtful; see the notes after them.", "values": {"bulk modulus": 28.8}, "vCPU_hours": 4.8, "longest_run": "Our DFT code, r²SCAN0 relaxation in a fixed cell for the elastic constants (28 atoms, 6 k-points, 9 steps): 3.3 min on 16 vCPUs (Intel Xeon)", "time_is_shared_with": ["r²SCAN0, Reuss's bound, as under hydrostatic pressure", "r²SCAN0"]}, {"method": "r²SCAN0, Reuss's bound, as under hydrostatic pressure", "program": "our DFT code", "structure_from": "r²SCAN0", "calculation": "small strains in a hybrid", "notes": ["Our DFT code strained the relaxed crystal in r²SCAN0. Its stresses are corrected for a coarse k-mesh by runs of r²SCAN."], "caution": "Some of these results are doubtful; see the notes after them.", "values": {"bulk modulus": 23.2}, "vCPU_hours": 4.8, "longest_run": "Our DFT code, r²SCAN0 relaxation in a fixed cell for the elastic constants (28 atoms, 6 k-points, 9 steps): 3.3 min on 16 vCPUs (Intel Xeon)", "time_is_shared_with": ["r²SCAN0, Hill's mean", "r²SCAN0"]}, {"method": "r²SCANh", "program": "our DFT code", "structure_from": "r²SCANh", "calculation": "small strains in a hybrid", "notes": ["Our DFT code strained the relaxed crystal in r²SCANh. Its stresses are corrected for a coarse k-mesh by runs of r²SCAN."], "caution": "Some of these results are doubtful; see the notes after them.", "values": {"isotropic shear modulus": 19.8, "isotropic Young's modulus": 49.0, "isotropic Poisson's ratio": 0.235, "elastic constant C₁₁": 37.8, "elastic constant C₁₂": 18.5, "elastic constant C₁₃": 1.6, "elastic constant C₃₃": 77.0, "elastic constant C₄₄": 31.2, "elastic constant C₆₆": 13.7}, "details": {"elastic constant C₁₁": "with a, b and c as the axes of 12.21, 4.04 and 14.74 Å", "elastic constant C₁₂": "with a, b and c as the axes of 12.21, 4.04 and 14.74 Å", "elastic constant C₁₃": "with a, b and c as the axes of 12.21, 4.04 and 14.74 Å", "elastic constant C₃₃": "with a, b and c as the axes of 12.21, 4.04 and 14.74 Å", "elastic constant C₄₄": "with a, b and c as the axes of 12.21, 4.04 and 14.74 Å", "elastic constant C₆₆": "with a, b and c as the axes of 12.21, 4.04 and 14.74 Å"}, "vCPU_hours": 3.2, "longest_run": "Our DFT code, r²SCANh relaxation in a fixed cell for the elastic constants (28 atoms, 6 k-points, 6 steps): 81 s on 16 vCPUs (Intel Xeon)", "time_is_shared_with": ["r²SCANh, Hill's mean", "r²SCANh, Reuss's bound, as under hydrostatic pressure"]}, {"method": "r²SCANh, Hill's mean", "program": "our DFT code", "structure_from": "r²SCANh", "calculation": "small strains in a hybrid", "notes": ["Our DFT code strained the relaxed crystal in r²SCANh. Its stresses are corrected for a coarse k-mesh by runs of r²SCAN."], "caution": "Some of these results are doubtful; see the notes after them.", "values": {"bulk modulus": 30.8}, "vCPU_hours": 3.2, "longest_run": "Our DFT code, r²SCANh relaxation in a fixed cell for the elastic constants (28 atoms, 6 k-points, 6 steps): 81 s on 16 vCPUs (Intel Xeon)", "time_is_shared_with": ["r²SCANh, Reuss's bound, as under hydrostatic pressure", "r²SCANh"]}, {"method": "r²SCANh, Reuss's bound, as under hydrostatic pressure", "program": "our DFT code", "structure_from": "r²SCANh", "calculation": "small strains in a hybrid", "notes": ["Our DFT code strained the relaxed crystal in r²SCANh. Its stresses are corrected for a coarse k-mesh by runs of r²SCAN."], "caution": "Some of these results are doubtful; see the notes after them.", "values": {"bulk modulus": 26.0}, "vCPU_hours": 3.2, "longest_run": "Our DFT code, r²SCANh relaxation in a fixed cell for the elastic constants (28 atoms, 6 k-points, 6 steps): 81 s on 16 vCPUs (Intel Xeon)", "time_is_shared_with": ["r²SCANh, Hill's mean", "r²SCANh"]}]}, "without_a_value": [{"methods": ["AFQMC on the volume"], "why": "Our set-up doesn't run it: Its cell has over 168 electrons to be walked, which is too many for the memory that a run is given here."}, {"methods": ["small strains, on vdW-DF2 in VASP"], "why": "It ran, and gave no value of this that we count. Its report says: Stiffness: a strain of about 1% moves atoms by up to 0.19 Å, too far for the stresses to be taken as linear in it, so there are no reliable elastic constants."}, {"methods": ["small strains, on LAK in VASP"], "why": "It ran, and gave no value of this that we count. Its report says: Stiffness: no reliable result. Two cells with opposite strains lie on average 0.13 meV per atom lower than they would if their stress were linear in the strain, so the stresses give no reliable elastic constants. That happens where the atoms are about to shift off their places, and any strain of that kind tips them."}, {"methods": ["quasi-harmonic phonons (functional: r2SCAN)", "quasi-harmonic phonons in a learned potential (potential: PET-OMat)"], "why": "It ran, and gave no value of this that we count."}, {"methods": ["quasi-harmonic phonons (functional: PBEsol)"], "why": "It ran, and gave no value of this that we count. Its report says: The bulk modulus, 62.3 GPa in the static crystal, changes far more steeply with that than a crystal's usually does. So the 31.6 GPa that it comes to when warm isn't counted as a result, and the coefficients, which are divided by it, are less sure."}, {"methods": ["quasi-harmonic phonons in a learned potential (potential: PET-MAD)"], "why": "It ran, and gave no value of this that we count. Its report says: The bulk modulus, 32.0 GPa in the static crystal, changes far more steeply with that than a crystal's usually does. So the 18.4 GPa that it comes to when warm isn't counted as a result, and the coefficients, which are divided by it, are less sure."}, {"methods": ["small strains, on SCAN in VASP"], "why": "It ran, and gave no value of this that we count. Its report says: Stiffness: no reliable result. Two cells with opposite strains lie on average 0.15 meV per atom lower than they would if their stress were linear in the strain, so the stresses give no reliable elastic constants. That happens where the atoms are about to shift off their places, and any strain of that kind tips them."}, {"methods": ["the RPA on the bulk modulus"], "why": "Our set-up doesn't run it: For the cell of this crystal, with 28 atoms in 730 Å³, one of the RPA's runs could outlast the 20 hours on 32 vCPUs that a run is given here. The time also goes by a cell's electrons and its symmetry."}], "notes_on_the_results": {"notes_on_several_methods": [{"methods": ["AM05", "AM05, Hill's mean", "AM05, Reuss's bound, as under hydrostatic pressure", "BLYP", "BLYP, Hill's mean", "BLYP, Reuss's bound, as under hydrostatic pressure", "PBE", "PBE, Hill's mean", "PBE, Reuss's bound, as under hydrostatic pressure", "revPBE", "revPBE, Hill's mean", "revPBE, Reuss's bound, as under hydrostatic pressure", "RPBE", "RPBE, Hill's mean", "RPBE, Reuss's bound, as under hydrostatic pressure", "BEEF-vdW", "BEEF-vdW, Hill's mean", "BEEF-vdW, Reuss's bound, as under hydrostatic pressure", "r²SCAN in VASP 6.6.1, on the structure from r²SCAN", "r²SCAN, Hill's mean in VASP 6.6.1, on the structure from r²SCAN", "r²SCAN, Reuss's bound, as under hydrostatic pressure in VASP 6.6.1, on the structure from r²SCAN", "B3LYP", "B3LYP, Hill's mean", "B3LYP, Reuss's bound, as under hydrostatic pressure", "HSE06", "HSE06, Hill's mean", "HSE06, Reuss's bound, as under hydrostatic pressure", "PBE0", "PBE0, Hill's mean", "PBE0, Reuss's bound, as under hydrostatic pressure", "r²SCAN0", "r²SCAN0, Hill's mean", "r²SCAN0, Reuss's bound, as under hydrostatic pressure", "r²SCANh", "r²SCANh, Hill's mean", "r²SCANh, Reuss's bound, as under hydrostatic pressure"], "note": "Its relaxation moved far from the starting structure, so its bonding may differ from the real crystal's."}]}}